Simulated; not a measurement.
{"formula": "Ag3CrI2F6", "space_group": "C2/m", "property": "altermagnetism and spin splitting", "method": {"name": "r²SCAN+U (U = 1 eV on Cr)", "program": "dft", "known_error": "Its classing of a given order agreed with a second analysis for all 137 antiferromagnets in our tests, so it is as sure as the calculated order and structure."}, "notes": ["In the calculated order, spins are opposed in all of the Cr–Cr pairs at 5.86 Å and in none at 6.37 Å. The real crystal's pattern can be another.", "The values leave out spin–orbit coupling.", "The remaining notes are on the crystal's structure and ground state.", "r²SCAN+U can choose the wrong magnetic order, or give one to a crystal that really has none."], "caution": "The crystal's structure or ground state is in some doubt; see the notes after the results.", "values": {"is_altermagnet": false, "largest_spin_moment_within_a_sphere_μB": 2.15}, "structure": {"cell": {"a": 12.132, "b": 6.369, "c": 5.863, "beta": 94.14}, "sites": [["Ag", "2a", 0, 0, 0], ["Ag", "4f", 0.25, 0.25, 0.5], ["Cr", "2d", 0, 0.5, 0.5], ["I", "4i", 0.2073, 0, 0.8649], ["F", "4i", 0.3713, 0, 0.3071], ["F", "8j", 0.0683, 0.287, 0.3336]], "relaxed_in": "r²SCAN+U (U = 1 eV on Cr)", "starting_structure": "a calculated one from the Alexandria database"}, "ground_state": {"method": "r²SCAN+U", "program": "dft", "energy_above_hull_meV_per_atom": 94, "magnetic_order": "antiferromagnetic"}, "notes_on_the_results": {"notes": ["It isn't an altermagnet, since a translation takes one spin's atoms to the other's, which makes the two spins' bands the same at every k-point. None of the orders that were searched is one.", "The remaining notes are on the crystal's structure and ground state.", "The crystal comes out as a metal with its U, which suits insulators: a U favours moments, and an order of charges or orbitals that would open a gap can be missed.", "Spin–orbit coupling takes the ground state's density of states at the Fermi level from 0.13 to 0.07 per eV per atom."]}}